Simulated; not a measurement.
{"material": "amorphous La₁O₀.₉₁N₀.₃₉ on GaN", "family": "amorphous insulators on GaN and silicon carbide", "design": {"channel": "GaN", "host": "La", "guest": null, "share": 0.3, "nitrogen": 0.3}, "what": "one periodic stack of amorphous La₁O₀.₉₁N₀.₃₉ and GaN(0001), with two interfaces", "formula": "Ga120La43H18N139O45", "method": "Quenched from the melt with the learned potential PET-MAD, and partly relaxed in r²SCAN with the channel's inner planes held. The barriers use this stack's line-up, HSE06 edges for the channel, and dielectric-dependent PBE0 edges for the vibrating glass. The channel is two mirrored halves, whose backs are capped with hydrogen and face each other across a gap.", "check_against_measurements": {"summary": "Barriers for holes were compared with 18 photoemission values from three groups, mostly of simple oxides on GaN. A change of insulator within one group's values was 0.63 eV off, against 1.03 eV for predicting no change, but among the metal oxides alone it was hardly better than predicting no change. Barriers for electrons failed the same check (1.6 eV off, no better than no change), and oxynitrides, the interface's own dipole and the other properties are unchecked.", "properties": {"barrier for holes": {"bar": "missed, with an error in a change of 0.63 eV, where 0.5 was allowed and predicting no change gives 1.03", "least_change_taken_as_resolved": "0.65 eV"}}, "failed": {"barrier for electrons": "an error in a change of 1.63 eV, against a bar of 0.50 and 1.60 for predicting no change"}}, "known_limit": "Against 12 measured cases on GaN and SiC, ten of this method's conduction edges were within about 0.8 eV, as often high as low. MgO's was about 3 eV too low, and that of an oxide of Al and Ti 1.5 eV too high. So a change in the barrier for electrons between insulators was no better than predicting none.", "caveats": ["By our own rule, a cell is partly crystallised if its cations' strongest Bragg peak is over half a perfect crystal's. Glassy ones have 0.15 to 0.4 of it, and some lie between.", "The hybrid's gaps of these glasses can miss those of real films by about 2 eV either way. Silica's is 9.9 eV against a measured 8.9 (Afanas'ev and Stesmans, 2000), and MgO's barriers on GaN are 2.3 eV for holes and 0.1 for electrons, against a measured 1.2 and 2.8 (Supardan and colleagues, 2019)."], "against_photoemission": "This very pair wasn't compared. In the check's La₂O₃ on GaN, the barrier for holes is 0.97 eV below one group's measured value. Nitrogen moves the valence edge, and this design may miss by another amount.", "quench_ps": 13.8, "partly_crystallised": false, "strongest_bragg_peak_of_the_cations": 0.273, "barriers_ev": {"electrons": -0.418, "holes": 0.06}, "r2scan_gap_at_one_k_point_ev": 1.766, "largest_force_left_ev_angstrom": 0.442, "structure_from_learned_potential": {"lattice_angstrom": [[9.567, 5.524, 0.0], [-9.567, 5.524, 0.0], [0.0, 0.0, 50.264]], "sites_fractional": [["Ga", 0.9938, 0.4923, 0.553], ["Ga", 0.1753, 0.8313, 0.5581], ["Ga", 0.0084, 0.0038, 0.5625], ["Ga", 0.1753, 0.3512, 0.561], ["Ga", 0.3162, 0.6414, 0.5579], ["Ga", 0.3597, 0.1714, 0.5598], ["Ga", 0.5069, 0.5073, 0.5586], ["Ga", 0.6636, 0.8529, 0.5582], ["Ga", 0.5164, 0.0169, 0.5614], ["Ga", 0.6477, 0.3151, 0.5578], ["Ga", 0.8369, 0.6746, 0.5607], ["Ga", 0.816, 0.147, 0.5572], ["N", 0.1599, 0.6577, 0.5444], ["N", 0.337, 0.9972, 0.5453], ["N", 0.1792, 0.1752, 0.5511], ["N", 0.3404, 0.4968, 0.5432], ["N", 0.4809, 0.8214, 0.547], ["N", 0.5039, 0.3453, 0.5436], ["N", 0.672, 0.68, 0.5478], ["N", 0.8462, 0.9995, 0.5445], ["N", 0.6721, 0.1716, 0.5421], ["N", 0.8252, 0.4956, 0.5486], ["N", 0.0069, 0.8362, 0.5474], ["N", 0.9938, 0.323, 0.5474], ["Ga", 0.1677, 0.6675, 0.5056], ["Ga", 0.3347, 0.0001, 0.507], ["Ga", 0.169, 0.1678, 0.5088], ["Ga", 0.3349, 0.4997, 0.5056], ["Ga", 0.4969, 0.8321, 0.5076], ["Ga", 0.4996, 0.3347, 0.5059], ["Ga", 0.6669, 0.6686, 0.5077], ["Ga", 0.8355, 0.9994, 0.5063], ["Ga", 0.6665, 0.1666, 0.505], ["Ga", 0.8299, 0.4991, 0.5069], ["Ga", 0.0011, 0.8347, 0.5078], ["Ga", 0.9992, 0.3298, 0.5066], ["N", 0.0, 0.5, 0.4938], ["N", 0.1667, 0.8333, 0.4938], ["N", 0.0, 0.0, 0.4938], ["N", 0.1667, 0.3333, 0.4938], ["N", 0.3333, 0.6667, 0.4938], ["N", 0.3333, 0.1667, 0.4938], ["N", 0.5, 0.5, 0.4938], ["N", 0.6667, 0.8333, 0.4938], ["N", 0.5, 0.0, 0.4938], ["N", 0.6667, 0.3333, 0.4938], ["N", 0.8333, 0.6667, 0.4938], ["N", 0.8333, 0.1667, 0.4938], ["Ga", 0.0, 0.5, 0.4549], ["Ga", 0.1667, 0.8333, 0.4549], ["Ga", 0.0, 0.0, 0.4549], ["Ga", 0.1667, 0.3333, 0.4549], ["Ga", 0.3333, 0.6667, 0.4549], ["Ga", 0.3333, 0.1667, 0.4549], ["Ga", 0.5, 0.5, 0.4549], ["Ga", 0.6667, 0.8333, 0.4549], ["Ga", 0.5, 0.0, 0.4549], ["Ga", 0.6667, 0.3333, 0.4549], ["Ga", 0.8333, 0.6667, 0.4549], ["Ga", 0.8333, 0.1667, 0.4549], ["N", 0.1667, 0.6667, 0.4421], ["N", 0.3333, 1.0, 0.4421], ["N", 0.1667, 0.1667, 0.4421], ["N", 0.3333, 0.5, 0.4421], ["N", 0.5, 0.8333, 0.4421], ["N", 0.5, 0.3333, 0.4421], ["N", 0.6667, 0.6667, 0.4421], ["N", 0.8333, 1.0, 0.4421], ["N", 0.6667, 0.1667, 0.4421], ["N", 0.8333, 0.5, 0.4421], ["N", 0.0, 0.8333, 0.4421], ["N", 1.0, 0.3333, 0.4421], ["Ga", 0.1667, 0.6667, 0.4032], ["Ga", 0.3333, 1.0, 0.4032], ["Ga", 0.1667, 0.1667, 0.4032], ["Ga", 0.3333, 0.5, 0.4032], ["Ga", 0.5, 0.8333, 0.4032], ["Ga", 0.5, 0.3333, 0.4032], ["Ga", 0.6667, 0.6667, 0.4032], ["Ga", 0.8333, 1.0, 0.4032], ["Ga", 0.6667, 0.1667, 0.4032], ["Ga", 0.8333, 0.5, 0.4032], ["Ga", 0.0, 0.8333, 0.4032], ["Ga", 1.0, 0.3333, 0.4032], ["N", 0.0, 0.5, 0.3905], ["N", 0.1667, 0.8333, 0.3905], ["N", 0.0, 0.0, 0.3905], ["N", 0.1667, 0.3333, 0.3905], ["N", 0.3333, 0.6667, 0.3905], ["N", 0.3333, 0.1667, 0.3905], ["N", 0.5, 0.5, 0.3905], ["N", 0.6667, 0.8333, 0.3905], ["N", 0.5, 0.0, 0.3905], ["N", 0.6667, 0.3333, 0.3905], ["N", 0.8333, 0.6667, 0.3905], ["N", 0.8333, 0.1667, 0.3905], ["Ga", 0.0, 0.5, 0.3515], ["Ga", 0.1667, 0.8333, 0.3515], ["Ga", 0.0, 0.0, 0.3515], ["Ga", 0.1667, 0.3333, 0.3515], ["Ga", 0.3333, 0.6667, 0.3515], ["Ga", 0.3333, 0.1667, 0.3515], ["Ga", 0.5, 0.5, 0.3515], ["Ga", 0.6667, 0.8333, 0.3515], ["Ga", 0.5, 0.0, 0.3515], ["Ga", 0.6667, 0.3333, 0.3515], ["Ga", 0.8333, 0.6667, 0.3515], ["Ga", 0.8333, 0.1667, 0.3515], ["N", 0.1667, 0.6667, 0.3388], ["N", 0.3333, 1.0, 0.3388], ["N", 0.1667, 0.1667, 0.3388], ["N", 0.3333, 0.5, 0.3388], ["N", 0.5, 0.8333, 0.3388], ["N", 0.5, 0.3333, 0.3388], ["N", 0.6667, 0.6667, 0.3388], ["N", 0.8333, 1.0, 0.3388], ["N", 0.6667, 0.1667, 0.3388], ["N", 0.8333, 0.5, 0.3388], ["N", 0.0, 0.8333, 0.3388], ["N", 1.0, 0.3333, 0.3388], ["H", 0.3333, 1.0, 0.3185], ["H", 0.1667, 0.1667, 0.3185], ["H", 0.3333, 0.5, 0.3185], ["H", 0.5, 0.8333, 0.3185], ["H", 0.6667, 0.6667, 0.3185], ["H", 0.6667, 0.1667, 0.3185], ["H", 0.8333, 0.5, 0.3185], ["H", 0.0, 0.8333, 0.3185], ["H", 1.0, 0.3333, 0.3185], ["Ga", 0.0235, 0.5057, 0.9998], ["Ga", 0.1535, 0.8345, 0.9963], ["Ga", 0.0146, 0.0235, 0.9977], ["Ga", 0.1596, 0.3117, 0.9998], ["Ga", 0.348, 0.6915, 0.9983], ["Ga", 0.3485, 0.1695, 0.0002], ["Ga", 0.4917, 0.5023, 0.9984], ["Ga", 0.6887, 0.8289, 0.0017], ["Ga", 0.485, 0.9811, 0.9992], ["Ga", 0.6795, 0.3535, 0.9994], ["Ga", 0.828, 0.6453, 0.9995], ["Ga", 0.8304, 0.1734, 0.9999], ["N", 0.1757, 0.6799, 0.0119], ["N", 0.3273, 0.9931, 0.0121], ["N", 0.1829, 0.1659, 0.0154], ["N", 0.3233, 0.5028, 0.0103], ["N", 0.5209, 0.836, 0.0142], ["N", 0.5075, 0.3429, 0.0121], ["N", 0.6658, 0.6551, 0.013], ["N", 0.8418, 0.0103, 0.0118], ["N", 0.6559, 0.1665, 0.0105], ["N", 0.8527, 0.4983, 0.0146], ["N", 0.9876, 0.8343, 0.0108], ["N", 0.0024, 0.3307, 0.0126], ["Ga", 0.1679, 0.6691, 0.0511], ["Ga", 0.3316, 0.9986, 0.0511], ["Ga", 0.1683, 0.1661, 0.0528], ["Ga", 0.3317, 0.5006, 0.0504], ["Ga", 0.5024, 0.8335, 0.0522], ["Ga", 0.5007, 0.3347, 0.0513], ["Ga", 0.6663, 0.6645, 0.0518], ["Ga", 0.8351, 0.0017, 0.0513], ["Ga", 0.6644, 0.1664, 0.0507], ["Ga", 0.8358, 0.4999, 0.0525], ["Ga", 0.9987, 0.8339, 0.0503], ["Ga", 0.0003, 0.3335, 0.0516], ["N", 0.0, 0.5, 0.0644], ["N", 0.1667, 0.8333, 0.0644], ["N", 0.0, 0.0, 0.0644], ["N", 0.1667, 0.3333, 0.0644], ["N", 0.3333, 0.6667, 0.0644], ["N", 0.3333, 0.1667, 0.0644], ["N", 0.5, 0.5, 0.0644], ["N", 0.6667, 0.8333, 0.0644], ["N", 0.5, 0.0, 0.0644], ["N", 0.6667, 0.3333, 0.0644], ["N", 0.8333, 0.6667, 0.0644], ["N", 0.8333, 0.1667, 0.0644], ["Ga", 0.0, 0.5, 0.1033], ["Ga", 0.1667, 0.8333, 0.1033], ["Ga", 0.0, 0.0, 0.1033], ["Ga", 0.1667, 0.3333, 0.1033], ["Ga", 0.3333, 0.6667, 0.1033], ["Ga", 0.3333, 0.1667, 0.1033], ["Ga", 0.5, 0.5, 0.1033], ["Ga", 0.6667, 0.8333, 0.1033], ["Ga", 0.5, 0.0, 0.1033], ["Ga", 0.6667, 0.3333, 0.1033], ["Ga", 0.8333, 0.6667, 0.1033], ["Ga", 0.8333, 0.1667, 0.1033], ["N", 0.1667, 0.6667, 0.1161], ["N", 0.3333, 1.0, 0.1161], ["N", 0.1667, 0.1667, 0.1161], ["N", 0.3333, 0.5, 0.1161], ["N", 0.5, 0.8333, 0.1161], ["N", 0.5, 0.3333, 0.1161], ["N", 0.6667, 0.6667, 0.1161], ["N", 0.8333, 1.0, 0.1161], ["N", 0.6667, 0.1667, 0.1161], ["N", 0.8333, 0.5, 0.1161], ["N", 0.0, 0.8333, 0.1161], ["N", 1.0, 0.3333, 0.1161], ["Ga", 0.1667, 0.6667, 0.155], ["Ga", 0.3333, 1.0, 0.155], ["Ga", 0.1667, 0.1667, 0.155], ["Ga", 0.3333, 0.5, 0.155], ["Ga", 0.5, 0.8333, 0.155], ["Ga", 0.5, 0.3333, 0.155], ["Ga", 0.6667, 0.6667, 0.155], ["Ga", 0.8333, 1.0, 0.155], ["Ga", 0.6667, 0.1667, 0.155], ["Ga", 0.8333, 0.5, 0.155], ["Ga", 0.0, 0.8333, 0.155], ["Ga", 1.0, 0.3333, 0.155], ["N", 0.0, 0.5, 0.1677], ["N", 0.1667, 0.8333, 0.1677], ["N", 0.0, 0.0, 0.1677], ["N", 0.1667, 0.3333, 0.1677], ["N", 0.3333, 0.6667, 0.1677], ["N", 0.3333, 0.1667, 0.1677], ["N", 0.5, 0.5, 0.1677], ["N", 0.6667, 0.8333, 0.1677], ["N", 0.5, 0.0, 0.1677], ["N", 0.6667, 0.3333, 0.1677], ["N", 0.8333, 0.6667, 0.1677], ["N", 0.8333, 0.1667, 0.1677], ["Ga", 0.0, 0.5, 0.2067], ["Ga", 0.1667, 0.8333, 0.2067], ["Ga", 0.0, 0.0, 0.2067], ["Ga", 0.1667, 0.3333, 0.2067], ["Ga", 0.3333, 0.6667, 0.2067], ["Ga", 0.3333, 0.1667, 0.2067], ["Ga", 0.5, 0.5, 0.2067], ["Ga", 0.6667, 0.8333, 0.2067], ["Ga", 0.5, 0.0, 0.2067], ["Ga", 0.6667, 0.3333, 0.2067], ["Ga", 0.8333, 0.6667, 0.2067], ["Ga", 0.8333, 0.1667, 0.2067], ["N", 0.1667, 0.6667, 0.2194], ["N", 0.3333, 1.0, 0.2194], ["N", 0.1667, 0.1667, 0.2194], ["N", 0.3333, 0.5, 0.2194], ["N", 0.5, 0.8333, 0.2194], ["N", 0.5, 0.3333, 0.2194], ["N", 0.6667, 0.6667, 0.2194], ["N", 0.8333, 1.0, 0.2194], ["N", 0.6667, 0.1667, 0.2194], ["N", 0.8333, 0.5, 0.2194], ["N", 0.0, 0.8333, 0.2194], ["N", 1.0, 0.3333, 0.2194], ["H", 0.3333, 1.0, 0.2397], ["H", 0.1667, 0.1667, 0.2397], ["H", 0.3333, 0.5, 0.2397], ["H", 0.5, 0.8333, 0.2397], ["H", 0.6667, 0.6667, 0.2397], ["H", 0.6667, 0.1667, 0.2397], ["H", 0.8333, 0.5, 0.2397], ["H", 0.0, 0.8333, 0.2397], ["H", 1.0, 0.3333, 0.2397], ["O", 0.6746, 0.9672, 0.9049], ["La", 0.9609, 0.7965, 0.8015], ["La", 0.3393, 0.7246, 0.6199], ["O", 0.3813, 0.354, 0.8212], ["La", 0.0396, 0.0761, 0.6867], ["O", 0.3957, 0.1749, 0.9638], ["La", 0.2562, 0.1217, 0.7416], ["O", 0.809, 0.9644, 0.671], ["O", 0.2004, 0.8128, 0.5939], ["O", 0.0836, 0.5137, 0.9628], ["O", 0.1661, 0.9253, 0.8268], ["La", 0.6377, 0.7593, 0.7459], ["O", 0.8504, 0.6682, 0.8381], ["N", 0.9992, 0.2994, 0.6856], ["La", 0.6517, 0.9579, 0.9496], ["La", 0.266, 0.4387, 0.7854], ["O", 0.8489, 0.6713, 0.5976], ["La", 0.0591, 0.8088, 0.8737], ["La", 0.2185, 0.4034, 0.9411], ["La", 0.6948, 0.4822, 0.6222], ["N", 0.7744, 0.2172, 0.6391], ["O", 0.4887, 0.2286, 0.7616], ["La", 0.5175, 0.3194, 0.6849], ["O", 0.7316, 0.6534, 0.7257], ["O", 0.0513, 0.8734, 0.6745], ["O", 0.4951, 0.0925, 0.68], ["La", 0.578, 0.7377, 0.6715], ["N", 0.3091, 0.9354, 0.738], ["N", 0.0978, 0.1835, 0.9667], ["La", 0.0529, 0.8259, 0.6244], ["N", 0.1649, 0.455, 0.7462], ["La", 0.529, 0.7296, 0.8857], ["La", 0.9184, 0.4173, 0.8029], ["La", 0.9396, 0.3839, 0.7243], ["O", 0.6786, 0.4179, 0.8039], ["O", 0.9418, 0.6091, 0.9039], ["La", 0.184, 0.6914, 0.7525], ["N", 0.7327, 0.3865, 0.7124], ["La", 0.5401, 0.0565, 0.7534], ["La", 0.7472, 0.4363, 0.8706], ["O", 0.9535, 0.6183, 0.7738], ["La", 0.225, 0.7424, 0.9365], ["O", 0.3073, 0.5965, 0.9055], ["O", 0.5959, 0.5481, 0.8955], ["La", 0.3246, 0.3891, 0.6219], ["O", 0.6664, 0.2878, 0.911], ["O", 0.9831, 0.9234, 0.908], ["La", 0.1011, 0.4628, 0.8722], ["La", 0.8803, 0.6457, 0.69], ["La", 0.5037, 0.074, 0.8888], ["O", 0.0246, 0.2734, 0.8049], ["N", 0.4806, 0.7696, 0.7129], ["La", 0.6859, 0.4579, 0.7539], ["N", 0.8882, 0.0117, 0.8488], ["N", 0.6709, 0.0045, 0.5833], ["O", 0.8078, 0.242, 0.7661], ["La", 0.8638, 0.7278, 0.9389], ["O", 0.8153, 0.8849, 0.7839], ["O", 0.4719, 0.2906, 0.6398], ["La", 0.604, 0.5809, 0.8182], ["O", 0.1636, 0.1574, 0.7809], ["O", 0.168, 0.69, 0.8584], ["N", 0.2951, 0.2681, 0.7026], ["O", 0.3118, 0.2838, 0.916], ["La", 0.7225, 0.1193, 0.6803], ["O", 0.4461, 0.4932, 0.962], ["La", 0.3023, 0.8631, 0.6901], ["O", 0.6665, 0.5668, 0.6633], ["N", 0.5107, 0.1832, 0.5849], ["O", 0.1468, 0.2757, 0.8662], ["La", 0.498, 0.0852, 0.6284], ["La", 0.7381, 0.0751, 0.8316], ["La", 0.7893, 0.0078, 0.6213], ["O", 0.2777, 0.8695, 0.6444], ["O", 0.0077, 0.0396, 0.7305], ["La", 0.5372, 0.3793, 0.9389], ["O", 0.7384, 0.8251, 0.9646], ["La", 0.1108, 0.1424, 0.8287], ["O", 0.5161, 0.5001, 0.5963], ["La", 0.87, 0.3829, 0.9383], ["O", 0.0118, 0.3324, 0.9104], ["N", 0.4118, 0.8449, 0.9671], ["La", 0.3916, 0.372, 0.8726], ["La", 0.2601, 0.463, 0.7011], ["O", 0.9951, 0.9974, 0.6003], ["O", 0.4621, 0.6137, 0.8471], ["N", 0.3184, 0.548, 0.6527], ["La", 0.0004, 0.4149, 0.6448], ["O", 0.2723, 0.9307, 0.9042], ["N", 0.7538, 0.5104, 0.9663], ["La", 0.4766, 0.2107, 0.8128], ["O", 0.5306, 0.5693, 0.7747], ["O", 0.2196, 0.6194, 0.7977], ["La", 0.1902, 0.0587, 0.9387], ["O", 0.7986, 0.1827, 0.9632], ["La", 0.9437, 0.1178, 0.7665], ["La", 0.3283, 0.8121, 0.8262], ["O", 0.9324, 0.5786, 0.6461], ["N", 0.5103, 0.246, 0.8601], ["O", 0.5126, 0.0101, 0.7984], ["N", 0.0926, 0.8256, 0.9591], ["O", 0.5234, 0.927, 0.8558], ["N", 0.2222, 0.492, 0.5913], ["La", 0.9288, 0.0921, 0.8924], ["N", 0.8549, 0.3242, 0.8476], ["O", 0.0821, 0.6316, 0.7094], ["N", 0.5558, 0.8823, 0.6403]]}, "structure_after_r2scan": {"lattice_angstrom": [[9.567, 5.524, 0.0], [-9.567, 5.524, 0.0], [0.0, 0.0, 50.264]], "sites_fractional": [["Ga", 0.9951, 0.4921, 0.554], ["Ga", 0.1747, 0.8318, 0.5584], ["Ga", 0.0053, 0.0016, 0.5625], ["Ga", 0.1728, 0.3495, 0.561], ["Ga", 0.316, 0.6417, 0.5578], ["Ga", 0.3601, 0.1717, 0.5602], ["Ga", 0.5037, 0.5045, 0.5583], ["Ga", 0.662, 0.8503, 0.558], ["Ga", 0.5156, 0.0135, 0.561], ["Ga", 0.6472, 0.3142, 0.5576], ["Ga", 0.8349, 0.6716, 0.5604], ["Ga", 0.8143, 0.1451, 0.5574], ["N", 0.1599, 0.6585, 0.5446], ["N", 0.3375, 0.9976, 0.5456], ["N", 0.1777, 0.1735, 0.5513], ["N", 0.338, 0.4954, 0.5433], ["N", 0.4809, 0.8202, 0.5464], ["N", 0.5026, 0.3436, 0.5433], ["N", 0.6699, 0.6775, 0.5477], ["N", 0.8438, 0.9978, 0.5444], ["N", 0.6701, 0.1693, 0.5421], ["N", 0.8254, 0.4941, 0.5483], ["N", 0.0054, 0.8348, 0.5474], ["N", 0.9922, 0.3217, 0.5472], ["Ga", 0.1675, 0.6675, 0.5058], ["Ga", 0.3349, 0.0004, 0.5072], ["Ga", 0.169, 0.1678, 0.5089], ["Ga", 0.3347, 0.4996, 0.5057], ["Ga", 0.4967, 0.8319, 0.5074], ["Ga", 0.4994, 0.3345, 0.5058], ["Ga", 0.6667, 0.6685, 0.5077], ["Ga", 0.8355, 0.9995, 0.5063], ["Ga", 0.6665, 0.1665, 0.505], ["Ga", 0.8303, 0.4988, 0.5071], ["Ga", 0.001, 0.8346, 0.5078], ["Ga", 0.9987, 0.3296, 0.5068], ["N", 0.0, 0.5, 0.4938], ["N", 0.1667, 0.8333, 0.4938], ["N", 0.0, 0.0, 0.4938], ["N", 0.1667, 0.3333, 0.4938], ["N", 0.3333, 0.6667, 0.4938], ["N", 0.3333, 0.1667, 0.4938], ["N", 0.5, 0.5, 0.4938], ["N", 0.6667, 0.8333, 0.4938], ["N", 0.5, 0.0, 0.4938], ["N", 0.6667, 0.3333, 0.4938], ["N", 0.8333, 0.6667, 0.4938], ["N", 0.8333, 0.1667, 0.4938], ["Ga", 0.0, 0.5, 0.4549], ["Ga", 0.1667, 0.8333, 0.4549], ["Ga", 0.0, 0.0, 0.4549], ["Ga", 0.1667, 0.3333, 0.4549], ["Ga", 0.3333, 0.6667, 0.4549], ["Ga", 0.3333, 0.1667, 0.4549], ["Ga", 0.5, 0.5, 0.4549], ["Ga", 0.6667, 0.8333, 0.4549], ["Ga", 0.5, 0.0, 0.4549], ["Ga", 0.6667, 0.3333, 0.4549], ["Ga", 0.8333, 0.6667, 0.4549], ["Ga", 0.8333, 0.1667, 0.4549], ["N", 0.1667, 0.6667, 0.4421], ["N", 0.3333, 1.0, 0.4421], ["N", 0.1667, 0.1667, 0.4421], ["N", 0.3333, 0.5, 0.4421], ["N", 0.5, 0.8333, 0.4421], ["N", 0.5, 0.3333, 0.4421], ["N", 0.6667, 0.6667, 0.4421], ["N", 0.8333, 1.0, 0.4421], ["N", 0.6667, 0.1667, 0.4421], ["N", 0.8333, 0.5, 0.4421], ["N", 0.0, 0.8333, 0.4421], ["N", 1.0, 0.3333, 0.4421], ["Ga", 0.1667, 0.6667, 0.4032], ["Ga", 0.3333, 1.0, 0.4032], ["Ga", 0.1667, 0.1667, 0.4032], ["Ga", 0.3333, 0.5, 0.4032], ["Ga", 0.5, 0.8333, 0.4032], ["Ga", 0.5, 0.3333, 0.4032], ["Ga", 0.6667, 0.6667, 0.4032], ["Ga", 0.8333, 1.0, 0.4032], ["Ga", 0.6667, 0.1667, 0.4032], ["Ga", 0.8333, 0.5, 0.4032], ["Ga", 0.0, 0.8333, 0.4032], ["Ga", 1.0, 0.3333, 0.4032], ["N", 0.0, 0.5, 0.3905], ["N", 0.1667, 0.8333, 0.3905], ["N", 0.0, 0.0, 0.3905], ["N", 0.1667, 0.3333, 0.3905], ["N", 0.3333, 0.6667, 0.3905], ["N", 0.3333, 0.1667, 0.3905], ["N", 0.5, 0.5, 0.3905], ["N", 0.6667, 0.8333, 0.3905], ["N", 0.5, 0.0, 0.3905], ["N", 0.6667, 0.3333, 0.3905], ["N", 0.8333, 0.6667, 0.3905], ["N", 0.8333, 0.1667, 0.3905], ["Ga", 0.0, 0.5, 0.3515], ["Ga", 0.1667, 0.8333, 0.3515], ["Ga", 0.0, 0.0, 0.3515], ["Ga", 0.1667, 0.3333, 0.3515], ["Ga", 0.3333, 0.6667, 0.3515], ["Ga", 0.3333, 0.1667, 0.3515], ["Ga", 0.5, 0.5, 0.3515], ["Ga", 0.6667, 0.8333, 0.3515], ["Ga", 0.5, 0.0, 0.3515], ["Ga", 0.6667, 0.3333, 0.3515], ["Ga", 0.8333, 0.6667, 0.3515], ["Ga", 0.8333, 0.1667, 0.3515], ["N", 0.1667, 0.6667, 0.3388], ["N", 0.3333, 1.0, 0.3388], ["N", 0.1667, 0.1667, 0.3388], ["N", 0.3333, 0.5, 0.3388], ["N", 0.5, 0.8333, 0.3388], ["N", 0.5, 0.3333, 0.3388], ["N", 0.6667, 0.6667, 0.3388], ["N", 0.8333, 1.0, 0.3388], ["N", 0.6667, 0.1667, 0.3388], ["N", 0.8333, 0.5, 0.3388], ["N", 0.0, 0.8333, 0.3388], ["N", 1.0, 0.3333, 0.3388], ["H", 0.3333, 1.0, 0.3185], ["H", 0.1667, 0.1667, 0.3185], ["H", 0.3333, 0.5, 0.3185], ["H", 0.5, 0.8333, 0.3185], ["H", 0.6667, 0.6667, 0.3185], ["H", 0.6667, 0.1667, 0.3185], ["H", 0.8333, 0.5, 0.3185], ["H", 0.0, 0.8333, 0.3185], ["H", 1.0, 0.3333, 0.3185], ["Ga", 0.0207, 0.5067, 0.9999], ["Ga", 0.1509, 0.8363, 0.9962], ["Ga", 0.0118, 0.0248, 0.9976], ["Ga", 0.1575, 0.3134, 0.9996], ["Ga", 0.3445, 0.692, 0.9982], ["Ga", 0.346, 0.171, 0.9998], ["Ga", 0.4879, 0.5046, 0.9988], ["Ga", 0.6862, 0.83, 0.0018], ["Ga", 0.4815, 0.9815, 0.9997], ["Ga", 0.6754, 0.3536, 0.9997], ["Ga", 0.8241, 0.6463, 0.9994], ["Ga", 0.8274, 0.1736, 0.9996], ["N", 0.1728, 0.6809, 0.012], ["N", 0.3249, 0.9951, 0.0121], ["N", 0.1808, 0.1669, 0.0152], ["N", 0.3199, 0.5036, 0.0108], ["N", 0.5185, 0.8366, 0.0141], ["N", 0.5044, 0.3444, 0.0121], ["N", 0.6632, 0.6565, 0.0132], ["N", 0.8396, 0.0112, 0.0119], ["N", 0.6533, 0.1672, 0.0106], ["N", 0.8497, 0.4991, 0.0144], ["N", 0.985, 0.8348, 0.0108], ["N", 0.9994, 0.3313, 0.0125], ["Ga", 0.1676, 0.6693, 0.051], ["Ga", 0.3311, 0.9989, 0.0511], ["Ga", 0.1682, 0.1662, 0.0526], ["Ga", 0.3308, 0.5006, 0.0505], ["Ga", 0.5022, 0.8334, 0.0522], ["Ga", 0.5002, 0.3348, 0.0513], ["Ga", 0.666, 0.6647, 0.0519], ["Ga", 0.8351, 0.0021, 0.0513], ["Ga", 0.664, 0.1665, 0.0507], ["Ga", 0.8358, 0.5001, 0.0524], ["Ga", 0.9981, 0.8339, 0.0502], ["Ga", 0.0, 0.3335, 0.0515], ["N", 0.0, 0.5, 0.0644], ["N", 0.1667, 0.8333, 0.0644], ["N", 0.0, 0.0, 0.0644], ["N", 0.1667, 0.3333, 0.0644], ["N", 0.3333, 0.6667, 0.0644], ["N", 0.3333, 0.1667, 0.0644], ["N", 0.5, 0.5, 0.0644], ["N", 0.6667, 0.8333, 0.0644], ["N", 0.5, 0.0, 0.0644], ["N", 0.6667, 0.3333, 0.0644], ["N", 0.8333, 0.6667, 0.0644], ["N", 0.8333, 0.1667, 0.0644], ["Ga", 0.0, 0.5, 0.1033], ["Ga", 0.1667, 0.8333, 0.1033], ["Ga", 0.0, 0.0, 0.1033], ["Ga", 0.1667, 0.3333, 0.1033], ["Ga", 0.3333, 0.6667, 0.1033], ["Ga", 0.3333, 0.1667, 0.1033], ["Ga", 0.5, 0.5, 0.1033], ["Ga", 0.6667, 0.8333, 0.1033], ["Ga", 0.5, 0.0, 0.1033], ["Ga", 0.6667, 0.3333, 0.1033], ["Ga", 0.8333, 0.6667, 0.1033], ["Ga", 0.8333, 0.1667, 0.1033], ["N", 0.1667, 0.6667, 0.1161], ["N", 0.3333, 1.0, 0.1161], ["N", 0.1667, 0.1667, 0.1161], ["N", 0.3333, 0.5, 0.1161], ["N", 0.5, 0.8333, 0.1161], ["N", 0.5, 0.3333, 0.1161], ["N", 0.6667, 0.6667, 0.1161], ["N", 0.8333, 1.0, 0.1161], ["N", 0.6667, 0.1667, 0.1161], ["N", 0.8333, 0.5, 0.1161], ["N", 0.0, 0.8333, 0.1161], ["N", 1.0, 0.3333, 0.1161], ["Ga", 0.1667, 0.6667, 0.155], ["Ga", 0.3333, 1.0, 0.155], ["Ga", 0.1667, 0.1667, 0.155], ["Ga", 0.3333, 0.5, 0.155], ["Ga", 0.5, 0.8333, 0.155], ["Ga", 0.5, 0.3333, 0.155], ["Ga", 0.6667, 0.6667, 0.155], ["Ga", 0.8333, 1.0, 0.155], ["Ga", 0.6667, 0.1667, 0.155], ["Ga", 0.8333, 0.5, 0.155], ["Ga", 0.0, 0.8333, 0.155], ["Ga", 1.0, 0.3333, 0.155], ["N", 0.0, 0.5, 0.1677], ["N", 0.1667, 0.8333, 0.1677], ["N", 0.0, 0.0, 0.1677], ["N", 0.1667, 0.3333, 0.1677], ["N", 0.3333, 0.6667, 0.1677], ["N", 0.3333, 0.1667, 0.1677], ["N", 0.5, 0.5, 0.1677], ["N", 0.6667, 0.8333, 0.1677], ["N", 0.5, 0.0, 0.1677], ["N", 0.6667, 0.3333, 0.1677], ["N", 0.8333, 0.6667, 0.1677], ["N", 0.8333, 0.1667, 0.1677], ["Ga", 0.0, 0.5, 0.2067], ["Ga", 0.1667, 0.8333, 0.2067], ["Ga", 0.0, 0.0, 0.2067], ["Ga", 0.1667, 0.3333, 0.2067], ["Ga", 0.3333, 0.6667, 0.2067], ["Ga", 0.3333, 0.1667, 0.2067], ["Ga", 0.5, 0.5, 0.2067], ["Ga", 0.6667, 0.8333, 0.2067], ["Ga", 0.5, 0.0, 0.2067], ["Ga", 0.6667, 0.3333, 0.2067], ["Ga", 0.8333, 0.6667, 0.2067], ["Ga", 0.8333, 0.1667, 0.2067], ["N", 0.1667, 0.6667, 0.2194], ["N", 0.3333, 1.0, 0.2194], ["N", 0.1667, 0.1667, 0.2194], ["N", 0.3333, 0.5, 0.2194], ["N", 0.5, 0.8333, 0.2194], ["N", 0.5, 0.3333, 0.2194], ["N", 0.6667, 0.6667, 0.2194], ["N", 0.8333, 1.0, 0.2194], ["N", 0.6667, 0.1667, 0.2194], ["N", 0.8333, 0.5, 0.2194], ["N", 0.0, 0.8333, 0.2194], ["N", 1.0, 0.3333, 0.2194], ["H", 0.3333, 1.0, 0.2397], ["H", 0.1667, 0.1667, 0.2397], ["H", 0.3333, 0.5, 0.2397], ["H", 0.5, 0.8333, 0.2397], ["H", 0.6667, 0.6667, 0.2397], ["H", 0.6667, 0.1667, 0.2397], ["H", 0.8333, 0.5, 0.2397], ["H", 0.0, 0.8333, 0.2397], ["H", 1.0, 0.3333, 0.2397], ["O", 0.654, 0.9673, 0.9053], ["La", 0.986, 0.8357, 0.7973], ["La", 0.3113, 0.7066, 0.6228], ["O", 0.3295, 0.3402, 0.8204], ["La", 0.0051, 0.0468, 0.6894], ["O", 0.3921, 0.1806, 0.9633], ["La", 0.2339, 0.1248, 0.7448], ["O", 0.7842, 0.9458, 0.6702], ["O", 0.1988, 0.8179, 0.5944], ["O", 0.0766, 0.5164, 0.9628], ["O", 0.1735, 0.9434, 0.8303], ["La", 0.6729, 0.8059, 0.7445], ["O", 0.8688, 0.6963, 0.8352], ["N", 0.967, 0.282, 0.6884], ["La", 0.641, 0.9548, 0.9499], ["La", 0.2779, 0.4784, 0.7889], ["O", 0.8401, 0.6619, 0.5971], ["La", 0.0521, 0.8165, 0.8718], ["La", 0.2089, 0.4078, 0.9399], ["La", 0.6775, 0.4686, 0.6212], ["N", 0.7512, 0.1948, 0.64], ["O", 0.4632, 0.2431, 0.7609], ["La", 0.4903, 0.3069, 0.6851], ["O", 0.6932, 0.6558, 0.7195], ["O", 0.0108, 0.8564, 0.671], ["O", 0.4815, 0.0915, 0.6794], ["La", 0.5576, 0.7227, 0.6736], ["N", 0.2833, 0.9423, 0.7399], ["N", 0.0967, 0.189, 0.9667], ["La", 0.0381, 0.82, 0.6239], ["N", 0.1343, 0.3982, 0.7496], ["La", 0.518, 0.7468, 0.8821], ["La", 0.9001, 0.444, 0.8041], ["La", 0.9112, 0.3917, 0.7252], ["O", 0.6671, 0.4418, 0.8023], ["O", 0.9363, 0.6113, 0.9037], ["La", 0.1635, 0.7039, 0.7514], ["N", 0.7075, 0.3874, 0.7131], ["La", 0.527, 0.0722, 0.7539], ["La", 0.7314, 0.4589, 0.8717], ["O", 0.9398, 0.6303, 0.7695], ["La", 0.2186, 0.7476, 0.9363], ["O", 0.2988, 0.5948, 0.9031], ["O", 0.5915, 0.5687, 0.8908], ["La", 0.3151, 0.3828, 0.6229], ["O", 0.6592, 0.3053, 0.9109], ["O", 0.976, 0.9281, 0.9075], ["La", 0.0762, 0.4681, 0.8731], ["La", 0.8518, 0.6334, 0.6877], ["La", 0.4915, 0.0943, 0.889], ["O", 0.0255, 0.2961, 0.8061], ["N", 0.5196, 0.855, 0.7126], ["La", 0.6557, 0.4741, 0.7535], ["N", 0.8593, 0.0265, 0.8504], ["N", 0.6664, 0.001, 0.583], ["O", 0.7878, 0.2538, 0.7671], ["La", 0.8626, 0.7348, 0.9389], ["O", 0.7849, 0.8463, 0.7887], ["O", 0.4521, 0.2779, 0.6396], ["La", 0.6411, 0.6476, 0.8157], ["O", 0.0982, 0.0811, 0.784], ["O", 0.1598, 0.6941, 0.8573], ["N", 0.2549, 0.2374, 0.7023], ["O", 0.3111, 0.2937, 0.9156], ["La", 0.6978, 0.0924, 0.684], ["O", 0.4382, 0.5002, 0.9627], ["La", 0.3063, 0.8682, 0.6911], ["O", 0.6431, 0.5549, 0.6614], ["N", 0.5138, 0.1898, 0.5856], ["O", 0.1287, 0.2826, 0.8684], ["La", 0.4865, 0.0765, 0.6284], ["La", 0.7247, 0.1018, 0.8318], ["La", 0.7671, 0.988, 0.6223], ["O", 0.2599, 0.8613, 0.6465], ["O", 0.9266, 0.0038, 0.732], ["La", 0.5287, 0.3896, 0.9391], ["O", 0.735, 0.8268, 0.9647], ["La", 0.0883, 0.1515, 0.8302], ["O", 0.5045, 0.4923, 0.5958], ["La", 0.8583, 0.3858, 0.9391], ["O", 0.9966, 0.3354, 0.9119], ["N", 0.4039, 0.8437, 0.9676], ["La", 0.3757, 0.3907, 0.8711], ["La", 0.214, 0.4246, 0.7021], ["O", 0.9865, 0.991, 0.6001], ["O", 0.4635, 0.6461, 0.8407], ["N", 0.3062, 0.533, 0.6556], ["La", 0.9659, 0.389, 0.646], ["O", 0.2673, 0.9384, 0.9051], ["N", 0.7502, 0.5167, 0.9663], ["La", 0.4627, 0.2333, 0.8136], ["O", 0.527, 0.5931, 0.7726], ["O", 0.2127, 0.6492, 0.7943], ["La", 0.1856, 0.0654, 0.9378], ["O", 0.7903, 0.1808, 0.9632], ["La", 0.9569, 0.1722, 0.7659], ["La", 0.3228, 0.8332, 0.8263], ["O", 0.9056, 0.5581, 0.6458], ["N", 0.4969, 0.2683, 0.8601], ["O", 0.5009, 0.0312, 0.7985], ["N", 0.092, 0.833, 0.9591], ["O", 0.5124, 0.9523, 0.856], ["N", 0.2139, 0.4888, 0.591], ["La", 0.9105, 0.0939, 0.8935], ["N", 0.8404, 0.3481, 0.8466], ["O", 0.0673, 0.6208, 0.7093], ["N", 0.5319, 0.8579, 0.6401]]}, "definitions": "The barrier for holes is the channel's valence edge less the insulator's, and that for electrons is the insulator's conduction edge less the channel's. By our own rule, the glass's valence edge passes over one filled level for every 20 anions, which in oxides usually puts it 0.2 to 0.7 eV under the highest, and with nitrogen can put it further. Its conduction edge passes over up to as many empty levels that are spread over fewer than ten atoms.", "run_times": ["r²SCAN and HSE06 on the channel's crystal (4 atoms): 11 s on 16 vCPUs (Intel Xeon).", "melt, quench and vibrations of the glass with PET-MAD, 6 runs (92 atoms): 809 to 1,671 s each on 4 vCPUs (AMD EPYC, Intel Xeon).", "r²SCAN relaxation of the glass in the DFT code, 6 runs (92 atoms): 412 to 1,314 s each on 16 vCPUs (AMD EPYC).", "levels of the glass in the DFT code, once with HSE06 and twice with dielectric-dependent PBE0, 6 runs (92 atoms): 327 to 481 s each on 16 vCPUs (AMD EPYC).", "melt and quench of the insulator on the channel with PET-MAD, 10 runs (275 atoms): 1,224 to 1,689 s each on 16 vCPUs (AMD EPYC).", "r²SCAN relaxation of the stack in the DFT code, 10 runs (365 atoms): 726 to 2,485 s each on 16 vCPUs (AMD EPYC, Intel Xeon)."]}